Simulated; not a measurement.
{"formula": "Fr2RbAt3", "space_group": "P-3m1", "property": "band gap", "method": {"name": "HSE06, without phonons or spin–orbit coupling, but for the values that name the coupling", "program": "dft", "known_error": "We have no test against measurement on compounds of At, and in our tests on ten ionic halides to which it gave 4 to 6 eV, HSE06 was 1.1 to 2.6 eV narrower than the measured band gap."}, "notes": ["The change that spin–orbit coupling makes to the gap is from HSE06 made self-consistent with it.", "The remaining notes are on the crystal's structure and ground state.", "Nearly all the compounds of At and Fr from which the hull is built are copies of like elements' compounds, so a missing competing phase is likelier than usual.", "Spin–orbit coupling, left out unless a result names it, is strong in At. In our r²SCAN tests it raised four astatides' formation energies by 0.2 eV per At atom, lowered KAtF₄'s by as much, and narrowed the astatides' gaps by up to 0.9 eV."], "structure": {"cell": {"a": 5.5, "c": 13.609}, "sites": [["Fr", "2d", "1/3", "2/3", 0.3245], ["Rb", "1a", 0, 0, 0], ["At", "1b", 0, 0, 0.5], ["At", "2d", "1/3", "2/3", 0.8512]], "relaxed_in": "r²SCAN+rVV10", "starting_structure": "a guess, made by putting other elements into another crystal's structure, with its cell estimated from like compounds, by learned potentials and a fit to DFT's volumes"}, "values": {"band_gap_eV": 3.81, "gap_type": "direct", "valence_top_at": "Γ", "conduction_bottom_at": "Γ", "least_direct_gap_eV": 3.81, "band_gap_with_spin_orbit_eV": 2.89, "least_direct_gap_with_spin_orbit_eV": 2.89}, "ground_state": {"method": "r²SCAN+rVV10", "program": "dft", "energy_above_hull_meV_per_atom": 42, "band_gap_eV": 3.36, "band_gap_with_spin_orbit_eV": 2.53, "magnetic_order": "none"}, "run_times": {"this_property": ["HSE06 single point with band energies (6 atoms, 36 k-points, bands at 3 k-points): 29 s on 32 vCPUs (Intel Xeon).", "HSE06 single point (6 atoms, 9 k-points): 8 s on 16 vCPUs (Intel Xeon).", "HSE06+SOC single point (6 atoms, 9 k-points): 83 s on 32 vCPUs (Intel Xeon).", "Together these used 62 vCPU-minutes."]}}